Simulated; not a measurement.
{"material": "amorphous SiO₂", "defect": "Bi in place of Si", "method": "These results are calculated by density functional theory, in the hybrid HSE06 unless a key names another functional. The film is modelled by 6 periodic cells, with no surface, which were chosen from 12 for a low energy, a wide gap and few dangling bonds. First the learned potential PET-MAD-S 1.6 quenched them from the melt at about 80 K/ps, with springs to keep hot anions from pairing. r²SCAN then aged each by keeping whichever of over 100 local disturbances lowered it, and r²SCAN+rVV10 relaxed it to zero stress. Plain r²SCAN then relaxed its atoms once more. Each site is a random Si atom of a cell. The film only relaxes about the defect, and isn't melted or annealed with it, so an impurity that was there during growth may be bonded otherwise. Our plane-wave PAW DFT code relaxed each charge at fixed volume and spin, first in r²SCAN (500 eV) from distorted starts and from the neighbouring charges' structures, and then in HSE06 (450 eV) from the best of those, at the k-point (¼, ¼, ¼), with Γ too for the band edges. Spin–orbit coupling and zero-point motion are left out. Charged cells have Kumagai and Oba's correction, and vertical levels that of Gake et al., both in our own code, with the film's dielectric constants from perturbation theory in r²SCAN, at Γ in one to three of its cells.", "known_error": "In our tests, mostly on vacancies, H and main-group guests in oxides and nitrides, a site's thermodynamic level in HSE06 moved by 0.05 eV in VASP at the same structures (root mean square), by 0.2 in a cell four times as large, and by 0.2 with 60% more starts, which moved a mean of six sites by 0.1. Most hardly moved, and a few by 1 eV or more. Those starts moved HSE06's vertical levels by 0.4 eV, and formation energies in both HSE06 and r²SCAN by 0.2, apart from two sites in Si₃N₄. Where we compared them, HSE06's gaps of such cells lay from about 1.5 eV under measured ones (SiO₂ and AlN) to about 1 over (Nb₂O₅), so whether a level near an edge is in a real film's gap isn't settled.", "check_against_measurements": "In HSE06, eleven vertical levels in amorphous oxides were 0.9 eV from measured absorption, photoemission and detrapping energies (root mean square), which misses our bar of 0.6, though an absorption also has the attraction that these leave out. The error in a change was 1.2 eV, against 2.1 for predicting none. HSE06's thermodynamic levels in two silicate glasses failed against redox potentials in melts: under 80% of pairs were in order, and changes were worse than predicting none. A melt compensates each charge and these cells don't, and the errors follow the defect's charge, by about 1 eV for each unit.", "warnings": ["Some of these results are doubtful; see the notes after them."], "definitions": "A level is the Fermi level at which two relaxed charges are equal in energy, whatever barrier lies between them. A vertical level keeps the atoms of its first charge, and has no attraction between electron and hole. Each method's edges are its own highest filled and lowest empty levels of the same cell with nothing added. They can be tail states, and they and the film's own traps can lie on the miscoordinated atoms that a fast quench leaves. U is the level at which a charge gains an electron less that at which it loses one. It is given only at sites where every carrier is on or beside the defect, and the spin on the Bi changes in both steps with no bond between anions made or broken, so its mean needn't be the difference of the mean levels. A carrier counts as spread if under about half of it lies in a sphere of 15 atoms' volume. So small a cell can't hold a shallow, hydrogen-like state. A state with no unpaired electron is spin-restricted. Each method has its own state of each charge, which is the lowest that it found, except that one with a spread carrier has to be 0.7 eV lower to count, and one with a carrier trapped elsewhere 0.5 eV. Charges that weren't tried can be lower, as the film itself can trap further carriers. A bond is any contact within 0.45 Å of the covalent radii's sum that no third atom bridges at over 80°. Formation energies have the Fermi level at the method's own valence edge, and exchange atoms with rhombohedral Bi and Si. They leave out what the glass itself gained, where undoing the defect shows a gain. If the Bi held all the change, its formal valence would be the charge plus 4.", "charges_tried": ["+1", "0", "−1", "−2"], "sites": 6, "levels": [{"charges": "+1/0", "above_valence_edge_in_hse06_ev": {"mean": 1.8, "standard_deviation": 0.42, "sites": 6}, "below_conduction_edge_in_hse06_ev": {"mean": 5.69, "standard_deviation": 0.41, "sites": 6}, "above_valence_edge_by_site_in_hse06_ev": [1.66, 2.51, 1.31, 1.6, 2.01, 1.73], "above_valence_edge_in_r2scan_ev": {"mean": 0.81, "standard_deviation": 0.33, "sites": 6}, "notes_on_hse06": ["At 2 of the 6 sites the spin changes on the atoms beside the Bi, and hardly on the Bi itself."]}, {"charges": "0/−1", "above_valence_edge_in_hse06_ev": {"mean": 2.86, "standard_deviation": 0.08, "sites": 6}, "below_conduction_edge_in_hse06_ev": {"mean": 4.64, "standard_deviation": 0.11, "sites": 6}, "above_valence_edge_by_site_in_hse06_ev": [2.73, 2.92, 2.84, 2.94, 2.79, 2.93], "above_valence_edge_in_r2scan_ev": {"mean": 2.05, "standard_deviation": 0.09, "sites": 6}, "notes_on_hse06": ["At 2 of the 6 sites the spin changes on the atoms beside the Bi, and hardly on the Bi itself."]}, {"charges": "−1/−2", "above_valence_edge_in_hse06_ev": {"mean": 7.65, "standard_deviation": 0.55, "sites": 6}, "below_conduction_edge_in_hse06_ev": {"mean": -0.15, "standard_deviation": 0.58, "sites": 6}, "above_valence_edge_by_site_in_hse06_ev": [6.96, 7.01, 8.17, 7.82, 7.73, 8.19], "above_valence_edge_in_r2scan_ev": {"mean": 6.69, "standard_deviation": 0.55, "sites": 6}, "notes_on_hse06": ["At 4 of the 6 sites it lies above the conduction edge, so charge −2 is at best metastable."]}], "vertical_levels": [{"from_charge": "+1", "to_charge": "0", "above_valence_edge_in_hse06_ev": {"mean": 4.36, "standard_deviation": 1.62, "sites": 6}, "below_conduction_edge_in_hse06_ev": {"mean": 3.14, "standard_deviation": 1.62, "sites": 6}, "above_valence_edge_by_site_in_hse06_ev": [3.09, 6.71, 2.85, 2.94, 5.32, 5.23]}, {"from_charge": "0", "to_charge": "+1", "above_valence_edge_in_hse06_ev": {"mean": 0.08, "standard_deviation": 0.19, "sites": 5}, "below_conduction_edge_in_hse06_ev": {"mean": 7.42, "standard_deviation": 0.19, "sites": 5}, "above_valence_edge_by_site_in_hse06_ev": [0.21, -0.11, -0.15, 0.22, null, 0.25], "notes_on_hse06": ["At 2 of the 6 sites it lies within the valence band.", "At 1 of the 6 sites there is no value, as a carrier lay away from the defect, the orbital nearest the gap wasn't the defect's, the changed state wasn't found on it, or a calculation failed. The mean leaves such sites out."]}, {"from_charge": "0", "to_charge": "−1", "above_valence_edge_in_hse06_ev": {"mean": 4.45, "standard_deviation": 0.45, "sites": 6}, "below_conduction_edge_in_hse06_ev": {"mean": 3.05, "standard_deviation": 0.45, "sites": 6}, "above_valence_edge_by_site_in_hse06_ev": [4.3, 5.14, 3.98, 4.12, 4.84, 4.3]}, {"from_charge": "−1", "to_charge": "0", "above_valence_edge_in_hse06_ev": {"mean": 1.72, "standard_deviation": 0.17, "sites": 5}, "below_conduction_edge_in_hse06_ev": {"mean": 5.76, "standard_deviation": 0.16, "sites": 5}, "above_valence_edge_by_site_in_hse06_ev": [null, 1.67, 1.81, 1.9, 1.46, 1.75], "notes_on_hse06": ["At 1 of the 6 sites there is no value, as a carrier lay away from the defect, the orbital nearest the gap wasn't the defect's, the changed state wasn't found on it, or a calculation failed. The mean leaves such sites out."]}, {"from_charge": "−1", "to_charge": "−2", "above_valence_edge_in_hse06_ev": {"mean": 8.61, "sites": 1}, "below_conduction_edge_in_hse06_ev": {"mean": -1.05, "sites": 1}, "above_valence_edge_by_site_in_hse06_ev": [8.61, null, null, null, null, null], "notes_on_hse06": ["At 1 of the 6 sites it lies within the conduction band.", "At 5 of the 6 sites there is no value, as a carrier lay away from the defect, the orbital nearest the gap wasn't the defect's, the changed state wasn't found on it, or a calculation failed. The mean leaves such sites out."]}, {"from_charge": "−2", "to_charge": "−1", "above_valence_edge_in_hse06_ev": {"mean": 5.87, "standard_deviation": 0.62, "sites": 6}, "below_conduction_edge_in_hse06_ev": {"mean": 1.63, "standard_deviation": 0.64, "sites": 6}, "above_valence_edge_by_site_in_hse06_ev": [5.34, 5.43, 6.68, 5.55, 5.56, 6.65]}], "u_by_charge_in_hse06_ev": {"0": {"mean": 1.32, "standard_deviation": 0.23, "sites": 3}, "−1": {"mean": 4.93, "standard_deviation": 0.51, "sites": 4}}, "states_in_hse06": [{"charge": "+1", "sites_where_it_is_the_lowest_of_the_charges_tried_somewhere_in_the_gap": 6, "sites_by_unpaired_electrons": {"0": 6}, "sites_with_a_new_bond_between_anions": {"O–O": 3}, "bonds_of_the_added_Bi": {"O": {"mean_number": 3.7, "mean_length_angstrom": 2.08}}, "formation_energy_in_r2scan_ev": {"mean": 6.38, "standard_deviation": 0.65, "sites": 6}}, {"charge": "0", "sites_by_where_its_carriers_lie": {"on or beside the defect": 6}, "sites_where_it_is_the_lowest_of_the_charges_tried_somewhere_in_the_gap": 6, "sites_by_unpaired_electrons": {"1": 6}, "sites_by_element_with_most_spin": {"O": 6}, "spin_on_the_added_Bi_where_the_state_has_unpaired_electrons": {"mean": 0.15, "standard_deviation": 0.12, "sites": 6}, "bonds_of_the_added_Bi": {"O": {"mean_number": 3.8, "mean_length_angstrom": 2.1}}, "formation_energy_in_r2scan_ev": {"mean": 7.19, "standard_deviation": 0.43, "sites": 6}}, {"charge": "−1", "sites_by_where_its_carriers_lie": {"on or beside the defect": 6}, "sites_where_it_is_the_lowest_of_the_charges_tried_somewhere_in_the_gap": 6, "sites_by_unpaired_electrons": {"0": 6}, "bonds_of_the_added_Bi": {"O": {"mean_number": 3.8, "mean_length_angstrom": 2.15}}, "formation_energy_in_r2scan_ev": {"mean": 9.24, "standard_deviation": 0.45, "sites": 6}}, {"charge": "−2", "sites_by_where_its_carriers_lie": {"on or beside the defect": 6}, "sites_where_it_is_the_lowest_of_the_charges_tried_somewhere_in_the_gap": 2, "sites_by_unpaired_electrons": {"1": 6}, "sites_by_element_with_most_spin": {"Bi": 6}, "spin_on_the_added_Bi_where_the_state_has_unpaired_electrons": {"mean": 0.63, "standard_deviation": 0.06, "sites": 6}, "bonds_of_the_added_Bi": {"O": {"mean_number": 3.3, "mean_length_angstrom": 2.25}}, "formation_energy_in_r2scan_ev": {"mean": 15.93, "standard_deviation": 0.77, "sites": 6}}], "film": {"cells": 6, "atoms_in_a_cell": {"O": 72, "Si": 36}, "atoms_of_all_its_cells_by_number_of_bonds_in_r2scan": {"O": {"2": 432}, "Si": {"4": 216}}, "density_in_r2scan_rvv10_g_per_cm3": 2.26, "static_dielectric_constant_in_r2scan": 3.8, "electronic_dielectric_constant_in_r2scan": 2.14, "gap_in_hse06_ev": 7.49, "gap_in_r2scan_ev": 6.37, "cells_found_to_trap_one_hole_stably_with_nothing_added_in_hse06": "2 of 6", "cells_found_to_trap_one_electron_stably_with_nothing_added_in_hse06": "1 of 6"}, "notes_on_the_results": {"warnings": ["HSE06 often shares a hole between two O in silica, as at five of our six sites of Al there, where spin resonance finds it on one."]}, "run_times": ["a batch of r²SCAN relaxations in our DFT code, 126 runs (108 atoms): 15 to 1,239 s each on 16 vCPUs (AMD EPYC, Intel Xeon).", "a batch of r²SCAN single points in our DFT code, 6 runs (108 atoms): 9 to 12 s each on 16 vCPUs (AMD EPYC).", "a batch of HSE06 relaxations in our DFT code, 38 runs (108 atoms): 73 to 507 s each on 16 vCPUs (AMD EPYC).", "a batch of HSE06 single points in our DFT code, 12 runs (108 atoms): 28 to 2,576 s each on 16 vCPUs (AMD EPYC)."]}